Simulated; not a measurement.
{"formula": "Ca2Ni3P4", "space_group": "P-4m2", "property": "optical response and colour of a metal", "method": {"name": "r²SCAN", "program": "dft", "known_error": "In our tests on 21 metals, its reflectance near 633 nm missed the measured one by 4 percentage points in the median, but by 19 to 28 in copper, TiN and AuAl₂, and in an earlier test by 38 in VN."}, "notes": ["The spectrum is that of independent particles, without local fields or spin–orbit coupling. The free electrons' damping isn't calculated, but taken as 0.1 eV. The transitions between bands are smeared by 0.1 eV, and their lifetimes, which would smooth peaks and dips, are left out.", "A reflectance is a flat surface's at normal incidence, and the colour is that of its mirror reflection in daylight. They and ε are means over polarisations. The film is free-standing and has that mean ε, and the sunlight is AM1.5G. The sphere is far smaller than the wavelength, and a value for a range is a mean over photon energy. The dip is the lowest clear local minimum from 390 to 750 nm, and its place is only rough.", "The lowest plasmon is taken as the first energy at which ε₁ rises through zero with an ε₂ under 2, or under 5 if that zero is sharp. The strongest peak of energy loss can lie far higher. Over 8 eV ε₁ often grazes zero, so the plasmon can be many eV wide, and another zero could have counted. Its energy hasn't been tested against measurement."], "values": {"unscreened_plasma_energy_of_free_electrons_eV": 4.01, "least_unscreened_plasma_energy_over_polarisations_eV": 3.68, "polarisation_of_plasmon_and_onset": "across c", "lowest_plasmon_eV": 17.91, "interband_onset_eV": null, "reflectance_percent": {"450 nm": 36, "550 nm": 38, "633 nm": 31, "650 nm": 30}, "permittivity_at_633_nm": {"ε1": 3.8, "ε2": 7.6}, "dip_in_reflectance": {"wavelength_nm": 650, "reflectance_percent": 30}, "interband_ε2": {"0.5 eV": 52, "0.75 eV": 28, "1 eV": 19, "1.25 eV": 14, "1.5 eV": 11, "2 eV": 8.0, "3 eV": 10, "5 eV": 7.7}, "colour_CIELAB": {"L*": 67, "a*": -6, "b*": 0, "C*": 6}, "sunlight_absorbed_by_an_opaque_piece_percent": 50, "daylight_through_a_10_nm_film_percent": 41, "width_of_hyperbolic_range_eV": 0.0, "absorption_of_a_small_sphere_in_water_um2_per_um3": {"400 to 700 nm": 17, "700 to 1350 nm": 12}, "mean_interband_ε2_from_800_to_2500_nm": 22}, "structure": {"cell": {"a": 3.88, "c": 9.15}, "sites": [["Ca", "2g", 0, 0.5, 0.2634], ["Ni", "1a", 0, 0, 0], ["Ni", "1b", 0.5, 0.5, 0], ["Ni", "1c", 0.5, 0.5, 0.5], ["P", "2g", 0, 0.5, 0.623], ["P", "2g", 0, 0.5, 0.8706]], "relaxed_in": "r²SCAN", "starting_structure": "a calculated one, made by putting other elements into a structure from the Materials Project or the Crystallography Open Database and relaxing it with the learned potential PET-OMat"}, "ground_state": {"method": "r²SCAN", "program": "dft", "energy_above_hull_meV_per_atom": 22, "magnetic_order": "none"}, "notes_on_the_results": {"notes": ["The free electrons' plasma energy is 4.01 eV (4.2 across c and 3.7 along c). The plasmon is given for light polarised across c, where the crystal conducts best. That polarisation's ε₁ first rises through zero at 1.71 eV, but with an ε₂ of 6.5 that is too damped to count as a plasmon. The lowest zero that is sharp, or has little loss, is the plasmon at 17.91 eV.", "Up to 8 eV, the mean ε₂ of the transitions between bands has local peaks of 10 at 3.1 eV and 8.1 at 4.8 eV. For light polarised across c, the ε₂ of the transitions between bands is already over 1 at 0.3 eV, the lowest energy that is looked at, so no onset is given. A clear window, in which it stays under 1 just above the plasmon, is looked for only where the plasmon lies under 5 eV.", "At 633 nm, by axis, ε is 3.9 + 5.9i across c and 3.6 + 11i along c. Depending on the polarisation, it reflects 26% across c and 39% along c, a contrast of 13 points.", "Between 0.5 and 5 eV, a small sphere of it in water absorbs with its most prominent peak at 1.76 eV, where its cross-section for each volume is 21 μm² per μm³ and ε is 0.66 + 6.1i for the polarisation that absorbs most. By 5 eV that cross-section has risen further, to 49. The sphere's plasmon needs ε₁ near −3.5 and a small ε₂.", "From 2.97 eV to 3.95 eV, ε₁ is negative for one polarisation and positive for another, and that is the widest of several such stretches. But to count as hyperbolic it has to be larger in size than ε₂ in both, and no such range is 0.05 eV wide. Within that stretch it comes nearest at 3.48 eV, where ε is 2.4 + 8.9i across c and −2.2 + 8.1i along c."]}, "run_times": {"this_property": ["r²SCAN single point with independent-particle optics (9 atoms, 432 k-points, 117 bands, k·p interpolation between the k-points): 1.9 min on 4 vCPUs (AMD EPYC)."]}}